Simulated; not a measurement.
{"title": "A matched pair for the selective deposition of Ru: Ru(EtCp)₂, with benzaldehyde as the inhibitor, on Ru(0001) and on Si₃N₄", "precursor": "Ru(EtCp)₂ [bis(ethylcyclopentadienyl)ruthenium]", "inhibitor": "benzaldehyde", "co-reactant": "H₂ [hydrogen]", "series": ["Selective deposition: Ru(EtCp)₂ [bis(ethylcyclopentadienyl)ruthenium], after each inhibitor, on two surfaces. The first is bare Ru(0001), and the second is amorphous Si₃N₄ with 4.3 NH₂ and 4.3 NH per nm²"], "method": "Plane-wave PAW DFT, on periodic slabs. Learned potentials quenched any glass and proposed the poses and paths, and r²SCAN+rVV10 refined the lowest, so it gives the structures, bond lengths and charges. The other functionals' energies are single points on those structures, with hybrids only where the slab has a gap. A lower pose or path may exist, and only a few sorts of first reaction were searched. On a layer those were up to three sorts at what is left of the surface, and one attack on the inhibitor.", "known_errors": "Such calculations failed our test of whether they predict a measured selectivity. A kinetic rule, which we fixed beforehand, turned their energies into a call of growth on one surface, on the other, or with no selectivity. It was right for 22 of 50 published cases (44%), where always saying “no selectivity” is right for 25. Of the 25 selective cases it got 6 and had 3 backwards, and it called 9 of the other 25 selective. Where all the functionals agreed it was right for 19 of 38. On 24 further cases it got 11, as does that same guess. This tests the slabs, the energies and that rule together, and says nothing of any one energy's accuracy. The simpler comparisons of rates that are given here weren't tested themselves, and neither they nor the methods' agreement should be read as a forecast of whether or where a film grows. Each surface is one small, ideal patch, which is taken to stay as it is. A rate is that of the most reactive site that was found, however scarce, so a face with few such sites can seem as reactive as one with many. Steps, grain boundaries, dirt, later reactions, the precursor's decomposition in the gas and the growth of nuclei are left out, so a ratio of first steps' rates isn't a film's selectivity. This method's transition states missed our check against measurements: r²SCAN+rVV10 put 18 of 19, mostly of small molecules on silicon and metals, lower against the gas than experiments do, and was off by 0.38 eV on average (76% of their mean size, or 3.7 decades in a rate at 250 °C), and rev-vdW-DF2 by 0.30 eV (59%). A second check judged r²SCAN+rVV10's mean errors by pass marks that we fixed beforehand. Its measurements are mostly of small molecules, and its desorptions mostly of weakly bound ones, near 200 K. The 55 free-energy barriers to desorption from metals were 22% off, mostly too high, which passes, but is no better than guessing one value for all (rev-vdW-DF2 was 30% off, mostly too low, and misses). Without Au and Ag r²SCAN+rVV10's error is 32%, which would miss. The 31 on bare oxides and graphite were 18% off, which passes (rev-vdW-DF2 was 29% off, and misses). The 20 prefactors of desorption were 1.5 decades off, mostly too high, which only just passes, but is no better than guessing one value for all. The 16 free-energy barriers to a first reaction on metals were 26% off, mostly too low, which misses (rev-vdW-DF2 was 26% off, mostly too low, and misses). The 14 free-energy barriers to a layer's decomposition on metals were 51% off, mostly too high, which misses, and is no better than guessing one value for all (rev-vdW-DF2 was 50% off, and misses). The worst was four times too high, in a perfect layer that left its fragments no free site, and 3 more layers gave no value. The 10 chances that a precursor reacts at a collision were 4.2 decades off, too high in 8, which misses, and is no better than guessing one value for all (rev-vdW-DF2 was 4.0 decades off, too high in 8, and misses). About half of those references are our estimates from the dose that saturates a face, whereas the calculation is for its best site. The 12 chances that H₂ or CH₄ reacts at a collision with a metal were 1.6 decades off, too high in 12, which passes (rev-vdW-DF2 was 1.0 decades off, too high in 10, and passes). The 43 full layers' densities were 27% off, which misses. On metals the outcome was right for 42 of 43 molecules that react on heating, and 18 of 27 that leave whole, which misses. Another 5 of its slowest cases hadn't ended. No rate was checked for a precursor of Mo, Ru or Hf, on a native oxide, or for any precursor on a layer. The Si₃N₄ slab isn't in its lowest form. The values here count from the slab as it was prepared, unless they say otherwise.", "definitions": "Energies are electronic ones, in eV, with no zero-point term. A binding energy, a top and a reaction energy count from the surface and the molecule apart, and are negative where they lie lower. A reaction's top is its highest saddle, or what stands in for one, and its products may lie higher still. Its barrier is that top above the whole molecule's bound state, as it's given. No barrier was searched between that state and the gas or a path's start, so the desorption barrier is taken as the binding's size. A reaction's values are those of the site where its path was followed, and its product may lie lower at another. A table of the fastest reaction's rates takes each method's own fastest at each temperature. But on a layer each reaction's way in from the gas was followed too, and gives the top where it's the harder step. A layer's loss counts from the intact layer, with any co-reactant apart. It's that of one of the better-held molecules, so a weaker one may go sooner, and the last ones later. A method that has no value for it is given r²SCAN+rVV10's in the fates. Those and the uptakes are a freshly dosed layer's, before any co-reactant. A star marks what is bound to the surface, and ·H a molecule or ligand that has taken up a hydrogen.", "rates": {"about": "Rates are by transition-state theory, from each named method's energies on r²SCAN+rVV10's structures, with a value for each temperature. The spread is the range of the methods' logarithms. rev-vdW-DF2 and optB88-vdW are close kin, so their agreement shows little. Gases are ideal, with their translation, rigid rotation, symmetry number and spin. Calculated vibrations are r²SCAN+rVV10's harmonic ones, of the whole molecule and of the surface's light atoms that it engages. A small imaginary one counts as real, and any under 50 cm⁻¹ is raised to that. Estimated vibrations come from a rule of ours, which turns a gas's rigid motions into soft vibrations and is fitted to calculated ones, so their prefactors are only typical ones. On 919 calculated states, most of them outside that fit, it misses the free energy's thermal part by 12% on average (about 13-fold in a rate at 280 °C), and by far more with bulky ligands, so it's shifted to match a like calculated state where there is one. For a bulky precursor that is bonded or reacting on an insulator's layer, that shift instead comes from fits of ours to how tightly its structure is held, made on about 4,000 calculated states. With each face left out in turn, they miss those states' thermal part by 5% on average (about threefold in a rate at 250 °C). They're less sure in the most crowded states, and at a top that is no saddle. On a conductor's layer the same fits are used, and are less sure, since they were made on insulators. They're corrected there by half of their mean miss on the clean face, for that precursor or else for others. Every site is taken to cover 0.2 nm², to match the calculated one, to ignore its neighbours and to trap each molecule that strikes it while it's empty. Desorption follows from that by detailed balance. “At once” marks a constant over kT/h, about 10¹³ s⁻¹, where this theory fails and no spread is given. A reaction's rate is how fast an unreacted site is converted for good, if that were its only reaction. A product can fall back until its by-product leaves, or until a further step uses it up, which is assumed to take a second. Only the time that a site spends unreacted is counted, so a rate can exceed that step's. A layer's group that leaves as a molecule counts as lost only once it's in the gas. An H atom that splits off an arriving molecule on a metal is assumed not to return. The rate includes the wait for a molecule, so it can't exceed the collisions, and methods that all reach that limit may still differ on the barrier. Tunnelling, other conformers and a weakly bound molecule's free gliding are left out, so the spread isn't the whole error. These are single steps on an ideal face, and not rates of growth.", "celsius": [150, 250, 350], "pressures_Pa": {"precursor": 10, "inhibitor": 100, "co-reactant": 100}}, "surfaces": {"Ru(0001)": {"is": "bare Ru(0001)", "work_function_eV": {"r²SCAN+rVV10": 5.15}}, "Si₃N₄": {"is": "amorphous Si₃N₄ with 4.3 NH₂ and 4.3 NH per nm²", "note": "This is one patch of 1.2 nm² of one glass, whose sites differ from each other and from other patches'. Its top has tetrahedra that share an edge, which may be unusually reactive.", "slab's_band_edges_from_the_vacuum_eV": {"r²SCAN+rVV10": {"highest_filled": -4.53, "lowest_empty": -0.76}, "HSE06-D3(BJ)": {"highest_filled": -5.15, "lowest_empty": -0.75}}}}, "precursor_on_the_clean_surfaces": {"Ru(0001)": {"cell": "1.01 nm², 64 atoms before the gas, 3×3 k-points and 510 eV", "doubts": ["Some of these results are doubtful; see the notes after them."], "whole_molecule": {"held_by": "3 bonds between its Ru and the face's Ru and 5 bonds between its C and the face's Ru", "shortest_distances_Å": {"its Ru to the face's Ru": 2.56, "its C to the face's Ru": 2.14}, "its_most_stretched_bond": "Ru–C, by 114%", "bader_charge_of_the_bound_molecule_e": -0.38, "binding_energy_eV": {"r²SCAN+rVV10": -3.15, "rev-vdW-DF2": -2.7, "optB88-vdW": -2.62, "spread": "0.53 eV (17%)"}, "vibrations": "calculated", "desorption": {"log10_prefactor_per_second_at_250_C": 18.1, "log10_rate_constant_per_second": {"r²SCAN+rVV10": [-20.3, -13.0, -8.0], "rev-vdW-DF2": [-15.0, -8.6, -4.3], "optB88-vdW": [-14.0, -7.9, -3.7], "spread": [6.3, 5.1, 4.3]}}}, "fastest_reaction_by_r²SCAN+rVV10_at_250_C": {"equation": "Ru(EtCp)₂ → C₁₄H₁₇Ru* + H*, by C–H scission", "doubts": ["Its top is the highest structure on the lowest way through all that DFT's search calculated, and may be no true saddle.", "Some of these results are doubtful; see the notes after them."], "sort": "scission of one of its C–H bonds", "lengths_at_its_top_Å": {"C–H, parting": 1.44}, "bader_charge_of_the_gas's_atoms_at_its_end_e": -0.59, "barrier_eV": {"r²SCAN+rVV10": 0.21, "rev-vdW-DF2": 0.18, "optB88-vdW": 0.22, "spread": "0.04 eV (19%)"}, "reaction_energy_eV": {"r²SCAN+rVV10": -3.94, "rev-vdW-DF2": -3.44, "optB88-vdW": -3.31, "spread": "0.63 eV (16%)"}, "vibrations": "calculated", "log10_prefactor_per_second_at_250_C": 13.0, "notes_on_the_results": {"doubts": ["An approximate top stands in for its transition state, so its rate is rough.", "On its path the molecule comes near its periodic image, so the values include that contact."]}}, "log10_rate_of_the_fastest_reaction_per_site_per_second": {"r²SCAN+rVV10": [4.2, 4.1, 4.1], "rev-vdW-DF2": [4.2, 4.1, 4.1], "optB88-vdW": [4.2, 4.1, 4.1], "spread": [0.0, 0.0, 0.0]}, "other_reactions": [{"equation": "Ru(EtCp)₂ → Ru(EtCp)* + EtCp*", "no_result": "DFT followed it, but its top, its product or its rate was unsound, so its values are left out. As calculated it wasn't clearly faster than those that are given, though it might be."}], "notes_on_the_results": {"doubts": ["The bound molecule comes within 2.3 Å of its periodic image, so its energy includes that contact.", "The bound molecule has a bond far longer than in the gas (Ru–C, by 114%), so it's only loosely called whole. Its binding, and the barriers that count from it, are those of a molecule that has already opened or partly come apart."]}}, "Si₃N₄": {"cell": "1.16 nm², 105 atoms before the gas, 1×1 k-points and 510 eV", "doubts": ["Some of these results are doubtful; see the notes after them."], "whole_molecule": {"held_by": "no bond or hydrogen bond, going by distances", "shortest_distances_Å": {"its H to the face's Si": 2.65}, "bader_charge_of_the_bound_molecule_e": -0.01, "binding_energy_eV": {"r²SCAN+rVV10": -0.91, "rev-vdW-DF2": -0.8, "optB88-vdW": -1.08, "HSE06-D3(BJ)": -1.05, "ωB97M-V": -1.04, "spread": "0.28 eV (31%)"}, "vibrations": "calculated", "desorption": {"log10_prefactor_per_second_at_250_C": 17.6, "log10_rate_constant_per_second": {"r²SCAN+rVV10": [8.0, 9.8, 11.0], "rev-vdW-DF2": [9.3, 10.9, 12.0], "optB88-vdW": [6.0, 8.2, 9.7], "HSE06-D3(BJ)": [6.3, 8.5, 9.9], "ωB97M-V": [6.5, 8.6, 10.0], "spread": [3.3, 2.7, 2.3]}}}, "fastest_reaction_by_r²SCAN+rVV10_at_250_C": {"equation": "N–H* + Ru(EtCp)₂ → N–Ru(EtCp)* + EtCpH", "doubts": ["Some of these results are doubtful; see the notes after them."], "sort": "exchange of its EtCp with the face's N–H", "lengths_at_its_top_Å": {"N–H, parting": 1.43, "H–C, forming": 1.29, "Ru–N, forming": 2.11}, "barrier_eV": {"r²SCAN+rVV10": 2.53, "rev-vdW-DF2": 2.42, "optB88-vdW": 2.37, "HSE06-D3(BJ)": 2.73, "ωB97M-V": 3.03, "spread": "0.66 eV (26%)"}, "reaction_energy_with_the_by_product_in_the_gas_eV": {"r²SCAN+rVV10": 1.74, "rev-vdW-DF2": 1.67, "optB88-vdW": 1.47, "HSE06-D3(BJ)": 1.69, "ωB97M-V": 1.82, "spread": "0.35 eV (20%)"}, "desorption_barrier_of_the_by_product_eV": {"r²SCAN+rVV10": 0.66, "rev-vdW-DF2": 0.56, "optB88-vdW": 0.74, "HSE06-D3(BJ)": 0.54, "ωB97M-V": 0.48, "spread": "0.26 eV (39%)"}, "vibrations": "calculated", "log10_prefactor_per_second_at_250_C": 12.3, "notes_on_the_results": {"doubts": ["A stretch of its way has no located saddle, and a higher one may lie there.", "A path with a saddle 0.18 eV lower was passed over, for its poorer product or its other stages."]}}, "log10_rate_of_the_fastest_reaction_per_site_per_second": {"r²SCAN+rVV10": [-20.0, -16.4, -14.0], "rev-vdW-DF2": [-20.1, -16.5, -14.1], "optB88-vdW": [-16.2, -13.4, -11.4], "HSE06-D3(BJ)": [-20.8, -17.1, -14.5], "ωB97M-V": [-24.4, -20.1, -17.0], "spread": [8.2, 6.7, 5.6]}, "notes_on_the_results": {"doubts": ["The bound molecule comes within 2.7 Å of its periodic image, so its energy includes that contact."]}}}, "inhibitor_on_the_clean_surfaces": {"Ru(0001)": {"cell": "1.01 nm², 64 atoms before the gas, 3×3 k-points and 540 eV", "whole_molecule": {"held_by": "7 bonds between its C and the face's Ru and 1 bond between its O and the face's Ru", "shortest_distances_Å": {"its C to the face's Ru": 2.13, "its O to the face's Ru": 2.17}, "its_most_stretched_bond": "O–C, by 12%", "bader_charge_of_the_bound_molecule_e": -0.91, "binding_energy_eV": {"r²SCAN+rVV10": -3.85, "rev-vdW-DF2": -3.34, "optB88-vdW": -3.06, "spread": "0.79 eV (21%)"}, "vibrations": "calculated", "desorption": {"log10_prefactor_per_second_at_250_C": 19.7, "log10_rate_constant_per_second": {"r²SCAN+rVV10": [-26.2, -17.4, -11.5], "rev-vdW-DF2": [-20.2, -12.6, -7.4], "optB88-vdW": [-16.9, -9.9, -5.1], "spread": [9.3, 7.5, 6.4]}}}, "fastest_reaction_by_r²SCAN+rVV10_at_250_C": {"equation": "benzaldehyde → C₇H₅O* + H*, by C–H scission", "doubts": ["Some of these results are doubtful; see the notes after them."], "sort": "scission of one of its C–H bonds", "lengths_at_its_top_Å": {"C–H, parting": 1.54}, "bader_charge_of_the_gas's_atoms_at_its_end_e": -1.18, "barrier_eV": {"r²SCAN+rVV10": 0.44, "rev-vdW-DF2": 0.46, "optB88-vdW": 0.54, "spread": "0.10 eV (23%)"}, "top_eV": {"r²SCAN+rVV10": -3.41, "rev-vdW-DF2": -2.88, "optB88-vdW": -2.53, "spread": "0.88 eV (26%)"}, "reaction_energy_eV": {"r²SCAN+rVV10": -3.93, "rev-vdW-DF2": -3.39, "optB88-vdW": -3.03, "spread": "0.90 eV (23%)"}, "vibrations": "calculated", "log10_prefactor_per_second_at_250_C": 13.1, "notes_on_the_results": {"doubts": ["By r²SCAN+rVV10 at 250 °C its H could return within a second, so its rate holds only if that H is carried off."]}}, "log10_rate_of_the_fastest_reaction_per_site_per_second": {"r²SCAN+rVV10": [5.4, 5.3, 5.3], "rev-vdW-DF2": [5.4, 5.3, 5.3], "optB88-vdW": [5.4, 5.3, 5.3], "spread": [0.0, 0.0, 0.0]}}, "Si₃N₄": {"cell": "1.16 nm², 105 atoms before the gas, 1×1 k-points and 540 eV", "whole_molecule": {"held_by": "1 hydrogen bond between its O and the face's H", "shortest_distances_Å": {"its O to the face's H": 2.09}, "bader_charge_of_the_bound_molecule_e": -0.05, "binding_energy_eV": {"r²SCAN+rVV10": -0.83, "rev-vdW-DF2": -0.73, "optB88-vdW": -0.89, "HSE06-D3(BJ)": -0.89, "ωB97M-V": -0.85, "spread": "0.16 eV (19%)"}, "vibrations": "calculated", "desorption": {"log10_prefactor_per_second_at_250_C": 17.2, "log10_rate_constant_per_second": {"r²SCAN+rVV10": [8.7, 10.3, 11.4], "rev-vdW-DF2": [9.9, 11.3, 12.3], "optB88-vdW": [8.0, 9.8, 11.0], "HSE06-D3(BJ)": [8.0, 9.8, 11.0], "ωB97M-V": [8.5, 10.2, 11.3], "spread": [1.9, 1.5, 1.3]}}}, "fastest_reaction_by_r²SCAN+rVV10_at_250_C": {"equation": "benzaldehyde → C₇H₆O*, with new covalent bonds", "doubts": ["Some of these results are doubtful; see the notes after them."], "sort": "a reaction in which the face's Si–N bond parts", "lengths_at_its_top_Å": {"Si–N, parting": 1.84, "O–Si, forming": 2.38, "C–N, forming": 1.65}, "bader_charge_of_the_gas's_atoms_at_its_end_e": -0.48, "barrier_eV": {"r²SCAN+rVV10": 1.16, "rev-vdW-DF2": 1.11, "optB88-vdW": 1.23, "HSE06-D3(BJ)": 1.21, "ωB97M-V": 1.21, "spread": "0.12 eV (10%)"}, "top_eV": {"r²SCAN+rVV10": 0.33, "rev-vdW-DF2": 0.38, "optB88-vdW": 0.34, "HSE06-D3(BJ)": 0.32, "ωB97M-V": 0.36, "spread": "0.06 eV (18%)"}, "reaction_energy_eV": {"r²SCAN+rVV10": -1.45, "rev-vdW-DF2": -1.25, "optB88-vdW": -1.35, "HSE06-D3(BJ)": -1.54, "ωB97M-V": -1.54, "spread": "0.29 eV (20%)"}, "vibrations": "calculated", "log10_prefactor_per_second_at_250_C": 11.1, "notes_on_the_results": {"doubts": ["Its reaction energy is that of a lower form of the product, to which no way was calculated."]}}, "log10_rate_of_the_fastest_reaction_per_site_per_second": {"r²SCAN+rVV10": [-4.7], "rev-vdW-DF2": [-5.6, -5.7, -6.0], "optB88-vdW": [-5.2, -5.3], "HSE06-D3(BJ)": [-3.5, -3.8, -4.5], "ωB97M-V": [-6.0, -5.3, -4.7]}, "other_reactions": [{"equation": "N–H* + benzaldehyde → N–(benzaldehyde·H)*", "r²SCAN+rVV10": {"reaction_energy_eV": -1.02}, "notes_on_the_results": {"doubts": ["At 250 °C its product mostly falls back."]}}, {"equation": "NH₂* + benzaldehyde → N=C₇H₆* + H₂O", "doubts": ["Some of these results are doubtful; see the notes after them."], "r²SCAN+rVV10": {"top_eV": 0.79, "reaction_energy_with_the_by_product_in_the_gas_eV": -0.1}, "notes_on_the_results": {"doubts": ["Its saddle is very loose, or another motion's."]}}]}}, "inhibitor_layers": {"Ru(0001)": {"form": "a layer of C₇H₅O from benzaldehyde, held by C–Ru and O–Ru bonds (benzaldehyde → C₇H₅O* + ½ H₂)", "molecules_in_the_cell": 4, "molecules_per_nm2": 2.5, "height_Å": 3.6, "bonds_to_the_face": {"O–Ru": {"for_each_molecule": 1.2, "mean_Å": 2.16}, "C–Ru": {"for_each_molecule": 7.2, "mean_Å": 2.27}}, "share_of_the_face_hidden_from_above": 0.9, "widest_opening_from_above_Å": 1.6, "widest_opening_with_one_missing_Å": 3.3, "energy_of_adding_the_first_eV": {"r²SCAN+rVV10": -3.29, "rev-vdW-DF2": -2.87, "optB88-vdW": -2.58, "spread": "0.71 eV (22%)"}, "loss_by_H₂": {"equation": "C₇H₅O* + H₂ → benzaldehyde + H*", "doubts": ["Some of these results are doubtful; see the notes after them."], "note": "Its top isn't given, as no sound one was located.", "reaction_energy_with_the_by_product_in_the_gas_eV": {"r²SCAN+rVV10": 2.53, "rev-vdW-DF2": 2.18, "optB88-vdW": 1.95, "spread": "0.58 eV (23%)"}, "vibrations": "calculated", "log10_rate_per_molecule_per_second": {"r²SCAN+rVV10": [-20.8, -14.9, -10.9], "rev-vdW-DF2": [-16.7, -11.5, -8.1], "optB88-vdW": [-13.9, -9.3, -6.2], "spread": [6.9, 5.6, 4.7]}, "notes_on_the_results": {"doubts": ["This is of H₂'s binding. The face has rearranged under the bound molecule, in that 1 of its Ru–O bonds parted. The binding includes that, and no barrier to it was searched for.", "The layer is crowded, in that its weakest molecule gains 1.9 eV less than a lone one in r²SCAN+rVV10. Any one molecule's loss can relieve that, so a fast loss may only thin the layer."]}}}, "Si₃N₄": {"form": "a layer of C₇H₇O from benzaldehyde, held by C–N bonds, in place of some of the face's H (benzaldehyde + H* → C₇H₇O*)", "molecules_in_the_cell": 5, "molecules_per_nm2": 4.3, "height_Å": 5.8, "bonds_to_the_face": {"C–N": {"for_each_molecule": 1.0, "mean_Å": 1.44}}, "hydrogen_bonds": {"the face's N–H to its O": {"for_each_molecule": 0.4, "mean_Å": 2.0}, "its O–H to the face's N": {"for_each_molecule": 0.4, "mean_Å": 1.89}}, "share_of_the_face_hidden_from_above": 0.97, "widest_opening_from_above_Å": 1.0, "widest_opening_with_one_missing_Å": 2.8, "face's_protons_left_in_the_cell": {"N–H": 10}, "energy_of_adding_the_first_eV": {"r²SCAN+rVV10": -1.0, "rev-vdW-DF2": -0.89, "optB88-vdW": -0.98, "HSE06-D3(BJ)": -1.19, "ωB97M-V": -1.1, "spread": "0.30 eV (30%)"}, "notes_on_the_results": {"doubts": ["By r²SCAN+rVV10 this form wouldn't be taken up in 100 s at 100 Pa and then stay for a second, between 100 and 300 °C, so the layer may not form."]}}}, "precursor_on_a_full_layer": {"Ru(0001)": {"cell": "1.57 nm², with 152 atoms in the slab and its layer, 2×2 k-points and a cutoff of 540 eV", "not_searched": ["The clean face's reaction Ru(EtCp)₂ → Ru(EtCp)* + EtCp* wasn't searched here.", "The products of an attack at the O that anchors the inhibitor, with a ligand going to the face's Ru didn't keep their bonds as DFT relaxed them."], "whole_molecule": {"held_by": "no bond or hydrogen bond, going by distances", "shortest_distances_Å": {"its H to an inhibitor's O": 2.29}, "height_of_its_Ru_above_the_undisturbed_layer's_highest_heavy_atom_Å": 0.7, "bader_charge_of_the_bound_molecule_e": 0.01, "binding_energy_eV": {"r²SCAN+rVV10": -1.03, "rev-vdW-DF2": -0.89, "optB88-vdW": -1.2, "spread": "0.31 eV (30%)"}, "vibrations": "estimated", "desorption": {"log10_prefactor_per_second_at_250_C": 18.2, "log10_rate_constant_per_second": {"r²SCAN+rVV10": [7.3, 9.4, 10.8], "rev-vdW-DF2": [8.9, 10.7, 11.9], "optB88-vdW": [5.2, 7.7, 9.4], "spread": [3.7, 3.0, 2.5]}}}, "fastest_reaction_by_r²SCAN+rVV10_at_250_C": {"equation": "Ru(EtCp)₂ → C₁₄H₁₇Ru* + H*, by C–H scission", "doubts": ["Some of these results are doubtful; see the notes after them."], "sort": "scission of one of its C–H bonds", "lengths_at_its_top_Å": {"C–H, parting": 1.69}, "barrier_eV": {"r²SCAN+rVV10": 2.23, "rev-vdW-DF2": 2.2, "optB88-vdW": 2.28, "spread": "0.08 eV (4%)"}, "top_eV": {"r²SCAN+rVV10": 1.2, "rev-vdW-DF2": 1.3, "optB88-vdW": 1.07, "spread": "0.23 eV (19%)"}, "reaction_energy_eV": {"r²SCAN+rVV10": 0.91, "rev-vdW-DF2": 1.05, "optB88-vdW": 0.81, "spread": "0.24 eV (26%)"}, "vibrations": "estimated", "log10_prefactor_per_second_at_250_C": 12.6, "notes_on_the_results": {"doubts": ["By r²SCAN+rVV10 at 250 °C its H could return within a second, so its rate holds only if that H is carried off.", "The search moved inhibitors by up to 1.8 Å across the face, and the energies include that. No barrier to those moves was calculated, so the layer may block more than this shows."]}}, "log10_rate_of_the_fastest_reaction_per_site_per_second": {"r²SCAN+rVV10": [-14.7, -12.2, -10.5], "rev-vdW-DF2": [-15.9, -13.2, -11.4], "optB88-vdW": [-13.2, -11.0, -9.5], "spread": [2.7, 2.2, 1.9]}}, "Si₃N₄": "It wasn't calculated, since this layer isn't shown to stay at any of these temperatures, by any of the methods."}, "precursor_on_a_layer_with_one_molecule_missing": {"Ru(0001)": {"cell": "1.57 nm², with 139 atoms in the slab and its layer, 2×2 k-points and a cutoff of 540 eV", "not_searched": ["The clean face's reaction Ru(EtCp)₂ → Ru(EtCp)* + EtCp* wasn't searched here."], "whole_molecule": {"held_by": "no bond or hydrogen bond, going by distances", "shortest_distances_Å": {"its H to the face's Ru": 2.86}, "height_of_its_Ru_above_the_undisturbed_layer's_highest_heavy_atom_Å": 2.9, "bader_charge_of_the_bound_molecule_e": -0.02, "binding_energy_eV": {"r²SCAN+rVV10": -1.23, "rev-vdW-DF2": -1.04, "optB88-vdW": -1.34, "spread": "0.30 eV (24%)"}, "vibrations": "estimated", "desorption": {"log10_prefactor_per_second_at_250_C": 18.2, "log10_rate_constant_per_second": {"r²SCAN+rVV10": [4.9, 7.5, 9.2], "rev-vdW-DF2": [7.2, 9.3, 10.7], "optB88-vdW": [3.6, 6.4, 8.3], "spread": [3.6, 2.9, 2.4]}}}, "fastest_reaction_by_r²SCAN+rVV10_at_250_C": {"equation": "Ru(EtCp)₂ → C₁₄H₁₇Ru* + H*, by C–H scission", "doubts": ["Some of these results are doubtful; see the notes after them."], "sort": "scission of one of its C–H bonds", "lengths_at_its_top_Å": {"C–H, parting": 1.5}, "barrier_eV": {"r²SCAN+rVV10": 0.65, "rev-vdW-DF2": 0.8, "optB88-vdW": 1.0, "spread": "0.35 eV (54%)"}, "top_eV": {"r²SCAN+rVV10": -0.58, "rev-vdW-DF2": -0.24, "optB88-vdW": -0.34, "spread": "0.34 eV (59%)"}, "reaction_energy_eV": {"r²SCAN+rVV10": -1.14, "rev-vdW-DF2": -0.77, "optB88-vdW": -0.86, "spread": "0.37 eV (32%)"}, "vibrations": "estimated", "log10_prefactor_per_second_at_250_C": 12.6, "notes_on_the_results": {"doubts": ["By r²SCAN+rVV10 at 250 °C its H could return within a second, so its rate holds only if that H is carried off."]}}, "log10_rate_of_the_fastest_reaction_per_site_per_second": {"r²SCAN+rVV10": [4.2, 4.1, 3.7], "rev-vdW-DF2": [2.5, 1.7, 1.2], "optB88-vdW": [3.0, 2.6, 2.0], "spread": [1.7, 2.4, 2.5]}, "other_reactions": [{"equation": "[C₇H₅O]* + Ru(EtCp)₂ → EtCp* + [C₇H₅O]Ru(EtCp)*, where the inhibitor's group is in square brackets", "r²SCAN+rVV10": {"top_eV": 1.61, "reaction_energy_eV": 0.58}, "notes_on_the_results": {"doubts": ["At 250 °C its product mostly falls back."]}}]}, "Si₃N₄": "It wasn't calculated, since this layer isn't shown to stay at any of these temperatures, by any of the methods."}, "comparison": {"about": "These are calculated steps on ideal slabs, and no forecast of whether or where a film grows, even where the methods agree. A rule that we built on such steps called 22 of 50 published cases of selective deposition rightly (44%), where always saying “no selectivity” gets 25. What follows comes from the same states as the rates above. The precursor's uptake is how often an empty site gains it for at least a second. Where the bound molecule stays that long, every collision is assumed to count, less any that a calculated saddle before that state turns back. Otherwise it's the collisions times the chance of its likeliest reaction that leaves its central atom there. It has a range where a product can fall back or carry that atom off, or where the whole molecule, if it ignored its neighbours, would fill most sites but leaves within a second, as the further step that uses that state up takes a second or no time. Where r²SCAN+rVV10 has a by-product leave within that second, its calculated exit is the further step, and gives no range. By our own criterion the inhibitor stays where a lone molecule takes the layer's form within 100 s at 100 Pa, and then can't return to the gas within a second. A form that loses an H to a metal, or an acidic one to a bare metallic nitride's N or a metal's adsorbed O (whose hop to the metal is assumed), stays instead unless it's over 0.2 eV uphill in free energy, with that H adsorbed or gone as H₂ at 0.1 Pa, and always where we lack the H's energy. The layer is then taken to be complete, unless heat removes one of its molecules, or takes one over the top of a scission on a metal (other than a β hydrogen's), within a second, which may only thin it, and the precursor then has no rate. Nor has it where a form that wouldn't last crosses such a top, or loses one of two fragments other than H, sooner than it returns to the gas. Otherwise, where no form stays the surface is taken to be clean, though a few molecules may still break there, and where only another form does, whose layer wasn't calculated, the precursor has no rate. A layer is full by our own cut-off on what a further molecule gains, and a missing molecule's site is as it was before the inhibitor came. Further bonds, cross-links and reactions of a molecule's leftover ligands are left out, and only a few sorts of loss were searched. A form that has given off a by-product is assumed not to return, though on a hydroxylated oxide it might, by taking a neighbouring OH's proton.", "the_inhibitor's_fate": {"Ru(0001)": {"note": "These leave out its decomposition, which has no calculated rate.", "r²SCAN+rVV10": ["stays unless it decomposes", "stays unless it decomposes", "stays unless it decomposes"], "rev-vdW-DF2": ["stays unless it decomposes", "stays unless it decomposes", "stays unless it decomposes"], "optB88-vdW": ["stays unless it decomposes", "stays unless it decomposes", "stays unless it decomposes"]}, "Si₃N₄": {"r²SCAN+rVV10": ["reacts too slowly to stay", "doesn't stay", "doesn't stay"], "rev-vdW-DF2": ["reacts too slowly to stay", "doesn't stay", "doesn't stay"], "optB88-vdW": ["reacts too slowly to stay", "doesn't stay", "doesn't stay"], "ωB97M-V": ["reacts too slowly to stay", "reacts too slowly to stay", "doesn't stay"]}}, "log10_of_the_precursor's_uptake_on_Ru(0001)_over_that_on_Si₃N₄": {"without the inhibitor": {"r²SCAN+rVV10": [24.2, 20.6, 18.1], "rev-vdW-DF2": [24.3, 20.7, 18.2], "optB88-vdW": [20.4, 17.5, 15.5], "spread": [3.9, 3.2, 2.7]}}, "at_250_C": {"the inhibitor": "By r²SCAN+rVV10, on Ru(0001) the inhibitor stays unless it decomposes, and on Si₃N₄ it doesn't stay. On Ru(0001) no rate is given for the layer's loss by heat. The film's own surface is like Ru(0001), so in this model further doses of the inhibitor would fare on the film as they do there.", "without the inhibitor": "By r²SCAN+rVV10, on Ru(0001) the precursor binds by 3.2 eV and stays, and is assumed to be taken up at every collision, which is an upper limit, as any barrier on its way in is left out. On Ru(0001) its bound state already has a bond far longer than in the gas, and so is partly reacted. On Si₃N₄ the precursor is taken up by reacting (N–H* + Ru(EtCp)₂ → N–Ru(EtCp)* + EtCpH), at under 10^-10 s⁻¹. On Si₃N₄ part of that reaction's way has no calculated top, so the rate may be too high. On Si₃N₄ that reaction may have an easier way than the one that is given, so the rate may be too low. Its calculated uptake is at least tenfold faster on Ru(0001) by all 3 methods."}}, "run_times": {"about": "Measured hours of all the calculations that this pair draws on, most of which other records share. A card is a GPU.", "programs": ["dft", "dft", "PET-MAD-S 1.6.0", "simple-dftd3 1.7"], "r²SCAN+rVV10": {"core_hours": 2207.93, "card_hours": 0.37}, "rev-vdW-DF2": {"core_hours": 245.6}, "optB88-vdW": {"core_hours": 197.52}, "HSE06-D3(BJ)": {"core_hours": 6.25, "card_hours": 0.1}, "ωB97M-V": {"core_hours": 15.37, "card_hours": 0.17}, "searches, and other runs": {"core_hours": 547.54, "card_hours": 0.33}}}